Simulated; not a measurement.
{"formula": "Mg2Ge", "space_group": "Fm-3m", "property": "point defect", "of": {"defect": "Cu on Mg's site"}, "method": {"name": "HSE06 supercell at one k-point, with the atoms held where r²SCAN left them after a search in PBEsol, and corrected for its size", "program": "VASP 6.6.1, with our DFT code for the band gap and the permittivities, and pydefect 0.10.1 for the correction", "known_error": "Only two deep acceptors' levels were checked, which were 0.06 and 0.13 eV deeper than measured."}, "notes": ["Where Cu has a partly filled d or f shell, its levels are less sure, since its structures and spins are r²SCAN's, and a hybrid too can misplace such a shell.", "Only the nearest neighbours are listed, so longer bonds may be left out.", "A shallow level's depth isn't the hybrid's own, since the model takes its mass and permittivity from the study in r²SCAN."], "caution": "The crystal's structure or ground state is in some doubt; see the notes after the results.", "structure": {"cell": {"a": 6.367}, "sites": [["Mg", "8c", 0.25, 0.25, 0.25], ["Ge", "4a", 0, 0, 0]], "relaxed_in": "r²SCAN", "starting_structure": "a measured one from the Crystallography Open Database"}, "values": {"host_band_gap_eV": 0.51, "stable_charges": [0, -1], "transition_levels": [{"charges": "0/-1", "above_valence_band_eV": 0.02, "below_conduction_band_eV": 0.49, "kind": "shallow acceptor"}]}, "ground_state": {"method": "r²SCAN", "program": "our DFT code", "energy_above_hull_meV_per_atom": 0, "magnetic_order": "none"}, "notes_on_the_results": {"notes": ["Charges from +1 to −3 were calculated, in a supercell of 48 atoms whose images lie 11.0 Å apart. There, at one mean-value k-point, away from Γ, VASP relaxed 14 defect structures with PBEsol, and then, with r²SCAN, the best at each charge that the defect held. A relaxation stops, often at its first step in the second functional, once it is predicted to gain under 4 meV more in the first or 8 meV in the second, and that gain is counted. One that runs out of steps may have up to 50 meV left. The size correction (after Kumagai and Oba) uses a static permittivity of 19.6.", "VASP then ran HSE06 on two of the defect's structures and on the perfect cell, with the atoms held. Those are the states that were stable in r²SCAN or might become so, and the hybrid hasn't tested any other charge. The valence-band top is the perfect cell's highest level, moved by r²SCAN's step from its k-point to the true top, and the gap of 0.5 eV is HSE06's by our DFT code.", "As the Fermi level rises through the gap, the defect's charge goes from 0 to −1. (0/−1) is shallow: no deeper state of its hole was found, and a hydrogen-like model with a calculated band mass of 0.61 free-electron masses binds it by roughly 0.022 eV. No positive state was found to be stable in the gap.", "Counting from the valence-band top, the study from r²SCAN's energies, in the same gap, has (0/−1) shallow, about 0.022 eV from the valence-band top by a hydrogen-like model.", "At a charge of −1, it has 4 Ge at 2.70 to 2.75 Å and 6 Mg at 3.06 to 3.09 Å, where Mg had 4 Ge at 2.76 Å and 6 Mg at 3.18 Å.", "The remaining notes are on the crystal's structure and ground state.", "In r²SCAN, a gap as narrow as this crystal's is often half the real one, or less."]}, "run_times": {"this_property": ["Our DFT code, r²SCAN single point (3 atoms, 5×5×5 k-mesh): 3 s on 4 vCPUs (Intel Xeon).", "Our DFT code, HSE06 single point with band energies (3 atoms, 6×6×6 k-mesh, bands at 1 k-point): 9 s on 16 vCPUs (Intel Xeon).", "Our DFT code, r²SCAN single point with band energies (3 atoms, 7×7×7 k-mesh, bands at 4 k-points): 4 s on 4 vCPUs (Intel Xeon).", "Our DFT code, r²SCAN DFPT Γ-point phonons, permittivity and Born charges with their ground state (3 atoms, 6×6×6 k-mesh, 9×9×9 k-mesh for the density and further k-points of its own for the field's response): 27 s on 4 vCPUs (Intel Xeon).", "pydefect, finite-size charge corrections, 15 runs: 2 s each on 4 vCPUs (AMD EPYC), summing to 30 s.", "Its runs, timed or not, include those on the perfect crystal, and the semilocal search for the defect's structures."]}}